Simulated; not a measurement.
{"formula": "LiZnI3", "space_group": "P-1", "property": "relaxed structure and formation energy", "method": {"name": "r²SCAN+rVV10", "program": "our DFT code", "known_error": "On layered crystals in our tests, it missed measured formation enthalpies by 0.08 eV per atom and volumes by 1.9% on average. Its competing phases and elements may have used any of our builds. Put on one zero, their energies agreed within 0.13 meV per atom in nine of ten, but about one magnetic run in fifty ended in another state."}, "notes": ["The values with spin–orbit coupling rest on a further run, with no atom moved. All the others leave it out. In our tests on six compounds, our DFT code and VASP differed by 0.01 eV per atom on average in the coupling's effect on the formation energy.", "The hull is built from a list of measured and predicted phases of these elements, in the same method. Most of those were relaxed by a learned potential and then loosely by DFT, which in a few left the potential's cell as it was.", "A label such as I1 counts that element's sites, in the structure's order.", "The formation energy is relative to bcc Li, hcp Zn and solid I₂.", "Our list of phases has no other structure of this formula, so none was compared.", "The gap of a halide in r²SCAN+rVV10 is typically 25 to 35% too narrow, by our tests.", "With spin–orbit coupling a gap in r²SCAN+rVV10 is usually too narrow, so it needn't be nearer the real one than the gap without."], "caution": "Some of these results are doubtful; see the notes after them.", "structure": {"cell": {"a": 7.585, "b": 7.54, "c": 7.154, "alpha": 91.98, "beta": 89.44, "gamma": 119.42}, "sites": [["Li", "2i", 0.1892, 0.1568, 0.1446], ["Zn", "2i", 0.1863, 0.5142, 0.8551], ["I", "2i", 0.1747, 0.1736, 0.7546], ["I", "2i", 0.1716, 0.518, 0.2324], ["I", "2i", 0.4762, 0.8341, 0.7274]], "relaxed_in": "r²SCAN+rVV10", "before_relaxation": {"source": "a calculated one from the Alexandria database", "space_group": "P-1", "cell": {"a": 7.699, "b": 7.703, "c": 8.381, "alpha": 97.54, "beta": 92.22, "gamma": 119.01}, "sites": [["Li", "2i", 0.2142, 0.1802, 0.1245], ["Zn", "2i", 0.1628, 0.4833, 0.8637], ["I", "2i", 0.1352, 0.1263, 0.7859], ["I", "2i", 0.204, 0.5549, 0.1943], ["I", "2i", 0.4327, 0.7608, 0.7328]]}}, "values": {"formation_energy_eV_per_atom": -0.913, "energy_above_hull_meV_per_atom": 37, "cohesive_energy_eV_per_atom": 2.45, "band_gap_eV": 3.44, "gap_is_direct": false, "least_direct_gap_eV": 3.64, "density_g_per_cm3": 4.22, "volume_Å3_per_atom": 35.61, "magnetic_order": "none", "formation_energy_with_spin_orbit_eV_per_atom": -0.898, "band_gap_with_spin_orbit_eV": 3.2, "least_direct_gap_with_spin_orbit_eV": 3.49, "dimensions_of_bonding": 2, "is_polar": false, "nearest_neighbours_Å": {"Zn–I": 2.53, "Li–I": 2.67}, "neighbours": {"Li": "4 I at 2.67 to 2.84 Å [LiI₄ tetrahedron, angles 97 to 116°]", "Zn": "4 I at 2.53 to 2.70 Å [ZnI₄ tetrahedron, angles 101 to 116°]", "I1": "1 Zn at 2.60 Å and 2 Li at 2.77 and 2.80 Å", "I2": "2 Zn at 2.68 and 2.70 Å and 1 Li at 2.84 Å", "I3": "1 Zn at 2.53 Å and 1 Li at 2.67 Å"}, "shortest_distances_of_other_pairs_Å": {"Li–Li": 3.35, "Zn–Zn": 3.41, "Li–Zn": 3.46}, "lowest_mixture_of_other_formulas": [{"formula": "ZnI2", "space_group": "I4_1/acd", "share_of_atoms": 0.6, "formation_energy_eV_per_atom": -0.673, "structure_is_from": "the Materials Project"}, {"formula": "LiI", "space_group": "Fm-3m", "share_of_atoms": 0.4, "formation_energy_eV_per_atom": -1.365, "structure_is_from": "the Materials Project"}], "energy_above_that_mixture_meV_per_atom": 37}, "notes_on_the_results": {"notes": ["DFT reaches this structure both by itself and after a learned potential has taken the relaxation's first steps. No distortion of lower symmetry was looked for, except any that an order of spins or orbitals brings, so the crystal may be unstable against one.", "The crystal's relaxation moved far from the starting structure.", "Through its 4 I, Li shares edges with 1 Li and 1 Zn, and corners with 3 Zn. Through its 4 I, Zn shares edges with 1 Li and 1 Zn, and corners with 3 Li.", "The strongest bonds, judged by their lengths, form layers, and the shortest contact between those is I–I at 4.08 Å.", "No moments survive from a start with parallel spins.", "The band gap is indirect, from Γ to a point near k = (0.33, 0.32, −0.3). The least direct gap lies at a point near k = (0.33, 0.3, −0.23). Here k is in the reciprocal axes of the conventional cell."]}, "run_times": {"relaxation_and_ground_state": ["The learned potential PET-MAD, first guess at the structure, which DFT may not use (10 atoms): 14 s on 4 vCPUs (AMD EPYC).", "Our DFT code, r²SCAN+rVV10 single point, 2 runs (10 atoms, 3×3×3 k-mesh, spin-polarised): 7 to 9 s each on 16 vCPUs.", "Our DFT code, r²SCAN+rVV10 single point (10 atoms, 3×3×3 k-mesh): 13 s on 4 vCPUs (Intel Xeon).", "Our DFT code, r²SCAN+rVV10 relaxation, 4 runs (10 atoms): from 5 s (3×3×3 k-mesh, 2 steps) to 16 s (18 k-points, 7 steps) on 16 vCPUs, summing to 41 s.", "Our DFT code, r²SCAN+rVV10 single point with band energies, 3 runs (10 atoms, 36 k-points): from 5 s (bands at 37 k-points) to 7 s (bands at 125 k-points) on 16 vCPUs (AMD EPYC), summing to 18 s.", "Our DFT code, r²SCAN+rVV10+SOC single point with band energies, 2 runs (10 atoms, 3×3×3 k-mesh): 9 s (bands at 16 k-points) and 12 s (with a search for the band edges over many further k-points) on 16 vCPUs (AMD EPYC).", "Together these used 27 vCPU-minutes."]}}